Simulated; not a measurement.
{"formula": "NaBeAs", "space_group": "P6_3/mmc", "property": "effective masses", "method": {"name": "r²SCAN without spin–orbit coupling or phonons, as the bare bands' conductivity masses, averaged over each edge's carriers at 300 K", "program": "Our DFT code and BoltzTraP2 26.3.1", "known_error": "In our tests against HSE06 with spin–orbit coupling, r²SCAN's mean masses were 8% off for the electrons of 12 semiconductors and 13% off for the holes of nine, which were mostly too light."}, "notes": ["A carrier's mass is the harmonic mean over directions.", "The distance to the next band is the least at one k-point, among the states within 0.1 eV of the edge.", "Spin–orbit coupling splits a degenerate valence top, and can make the holes' density-of-states mass lighter.", "Coordinates of k are in the reciprocal axes of the conventional cell.", "The remaining notes are on the crystal's structure and ground state.", "The gap in r²SCAN is typically 20 to 30% too narrow, by our tests."], "structure": {"cell": {"a": 3.814, "c": 8.888}, "sites": [["Na", "2a", 0, 0, 0], ["Be", "2c", "1/3", "2/3", 0.25], ["As", "2d", "1/3", "2/3", 0.75]], "relaxed_in": "r²SCAN", "starting_structure": "a measured one from the Crystallography Open Database"}, "values": {"electron_mass_mₑ": 0.57, "electron_masses_by_direction_mₑ": {"in the ab plane": 0.55, "along c": 0.61}, "electron_density_of_states_mass_mₑ": 2.3, "effective_density_of_conduction_states_at_300_K_per_cm3": 8.6e+19, "conduction_bottom_at": "near k = (0.5, 0, 0.23)", "distance_to_the_next_conduction_band_eV": 0.42, "hole_mass_mₑ": 0.51, "hole_masses_by_direction_mₑ": {"in the ab plane": 0.35, "along c": 6.2}, "hole_density_of_states_mass_mₑ": 1.4, "effective_density_of_valence_states_at_300_K_per_cm3": 4.3e+19, "valence_top_at": "Γ", "distance_to_the_next_valence_band_eV": 0.0}, "ground_state": {"method": "r²SCAN", "program": "our DFT code", "energy_above_hull_meV_per_atom": 0, "magnetic_order": "none"}, "notes_on_the_results": {"notes": ["Two bands meet at the valence top.", "The remaining notes are on the crystal's structure and ground state.", "An estimate puts this formula's other structure higher. It rests on a stored DFT result in VASP's r²SCAN, shifted by a fit to the scale of our DFT code's r²SCAN. Only the shift depends on a structure that a learned potential relaxed."]}, "run_times": {"this_property": ["Our DFT code, r²SCAN single point with band energies, 7 runs (6 atoms, 108 k-points): from 5 s (bands at 1 k-point) to 12 s (bands at 193 k-points) on 4 vCPUs (AMD EPYC), summing to 62 s.", "BoltzTraP2, band interpolation and Boltzmann transport (6 atoms, 6 bands, 689 irreducible k-points): 54 s on 4 vCPUs (AMD EPYC).", "Together these used 7.7 vCPU-minutes."]}}